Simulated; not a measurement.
{"formula": "K2ReH9", "space_group": "P-62m", "property": "relaxed structure and ground state", "method": {"name": "PBE+D3", "program": "dft", "in_general": "The crystal is relaxed with density functional theory in a plane-wave PAW code, using PBE+D3, with spin. That is PBE, a GGA functional, with the D3(BJ) correction for dispersion forces. DFT starts from a learned potential's guess (PET-MAD or PET-OMat) where that lies near the starting structure, and from the starting structure too where the guess goes far. A few collinear magnetic orders are tried wherever a moment survives, and the relaxation keeps the starting symmetry unless such an order lowers it. All this is at 0 K, for perfectly ordered crystals, without zero-point energy, spin–orbit coupling or a Hubbard U."}, "structure": {"cell": {"a": 9.41, "c": 5.453}, "sites": [["K", "3f", 0.4085, 0, 0], ["K", "3g", 0.7372, 0, 0.5], ["Re", "1a", 0, 0, 0], ["Re", "2d", "1/3", "2/3", 0.5], ["H", "3f", 0.8212, 0, 0], ["H", "6i", 0.129, 0, 0.2188], ["H", "6k", 0.1398, 0.5083, 0.5], ["H", "12l", 0.2222, 0.6921, 0.274]], "relaxed_in": "PBE+D3", "starting_structure": "a measured one from the Crystallography Open Database", "before_relaxation": {"space_group": "P-62m", "cell": {"a": 9.599, "c": 5.549}, "sites": [["K", "3f", 0.4124, 0, 0], ["K", "3g", 0.7373, 0, 0.5], ["Re", "1a", 0, 0, 0], ["Re", "2d", "1/3", "2/3", 0.5], ["H", "3f", 0.825, 0, 0], ["H", "6i", 0.1288, 0, 0.2077], ["H", "6k", 0.1442, 0.5127, 0.5], ["H", "12l", 0.2238, 0.6916, 0.2805]]}}, "values": {"volume_Å3_per_atom": 11.62, "density_g_per_cm3": 3.26, "formation_energy_eV_per_atom": -0.295, "band_gap_eV": 5.18, "least_direct_gap_eV": 5.3, "magnetic_order": "none"}, "measured": ["Measured at an unlisted temperature: a = 9.599 Å and c = 5.549 Å (Bronger et al., Zeitschrift für anorganische und allgemeine Chemie 625, 1143, 1999; COD 1520899). The relaxed volume is 5.6% smaller. In the measured cell, the relaxed fractional coordinates put every atom within 0.07 Å of its measured place."], "notes_on_the_results": {"notes": ["Relaxed K₂ReH₉: space group P-62m, 36 atoms in the primitive cell, 11.62 Å³ per atom, 3.26 g/cm³", "Neighbours: K1 has 14 H at 2.85 to 2.97 Å. K2 has 14 H at 2.63 to 3.06 Å. Re1 and Re2 have 9 H at 1.68 to 1.71 Å [ReH₉ tricapped trigonal prism]. H1 has 1 Re at 1.68 Å and 2 K at 2.84 Å. H2 and H4 have 1 Re at 1.70 to 1.71 Å and 3 K at 2.63 to 2.94 Å. H3 has 1 Re at 1.68 Å and 4 K (2 at 2.97, 1 at 3.03 and 1 at 3.06 Å). The shortest K–Re distance is 3.52 Å.", "Formation energy: −0.295 eV per atom, from bcc K (space group Im-3m), hcp Re (space group P6_3/mmc) and H₂ molecules.", "Magnetism: no moments survive from a start with parallel spins.", "Band gap (PBE+D3): 5.18 eV, indirect, from L to K. The least direct gap is 5.30 eV, at H."]}, "run_times": {"this_calculation": ["The learned potential PET-MAD, first guess at the structure, which DFT may not use (36 atoms): 11 s on 4 vCPUs (AMD EPYC).", "PBE+D3 single point, 2 runs (36 atoms): 32 s (112 k-points) and 42 s (36 k-points, spin-polarised) on 4 vCPUs (AMD EPYC).", "PBE+D3 relaxation (36 atoms, 36 k-points, 6 steps): 47 s on 4 vCPUs (AMD EPYC).", "PBE+D3 single point with band energies, 2 runs (36 atoms, 45 k-points): 8 s (bands at 46 k-points) and 12 s (bands at 30 k-points) on 16 vCPUs.", "s-dftd3, D3 dispersion energies at several volumes (36 atoms): 1 s on 4 vCPUs (AMD EPYC).", "Together these used 14 vCPU-minutes."]}}